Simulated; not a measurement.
{"formula": "Be2GeSiN4", "space_group": "I-4", "property": "electric field gradients and quadrupole couplings", "method": {"name": "r²SCAN", "program": "dft", "known_error": "In our tests on 74 crystals, 83 quadrupole couplings of various elements lay typically 10% from the measured ones, and within 25% four times in five, though small ones can be far off."}, "notes": ["The gradients are for atoms at rest. Vzz is the tensor's principal value of largest size. A coupling is the size of eQVzz/h, for the isotope's tabulated quadrupole moment Q (Stone, IAEA, INDC(NDS)-0833, 2021). A site's number counts its element's sites in the structure's order.", "The remaining notes are on the crystal's structure and ground state.", "The gap in r²SCAN is typically 20 to 30% too narrow, by our tests."], "structure": {"cell": {"a": 4.115, "c": 8.267}, "sites": [["Be", "2a", 0, 0, 0], ["Be", "2c", 0, 0.5, 0.25], ["Ge", "2b", 0, 0, 0.5], ["Si", "2d", 0, 0.5, 0.75], ["N", "8g", 0.2377, 0.2441, 0.8704]], "relaxed_in": "r²SCAN", "starting_structure": "a calculated one from the Open Quantum Materials Database"}, "values": {"sites": {"Be1": {"Vzz_1e21_V_per_m2": -0.091, "asymmetry": 0.0, "isotope": "9Be", "quadrupole_coupling_size_MHz": 0.116, "highest_NQR_line_MHz": 0.058}, "Be2": {"Vzz_1e21_V_per_m2": 0.076, "asymmetry": 0.0, "isotope": "9Be", "quadrupole_coupling_size_MHz": 0.097, "highest_NQR_line_MHz": 0.049}, "Ge": {"Vzz_1e21_V_per_m2": -1.23, "asymmetry": 0.0, "isotope": "73Ge", "quadrupole_coupling_size_MHz": 5.82, "highest_NQR_line_MHz": 0.969}, "Si": {"Vzz_1e21_V_per_m2": -0.016, "asymmetry": 0.0}, "N": {"Vzz_1e21_V_per_m2": 3.35, "asymmetry": 0.73, "Vzz_axis": "towards a neighbouring Ge", "isotope": "14N", "quadrupole_coupling_size_MHz": 1.66, "highest_NQR_line_MHz": 1.55}}}, "ground_state": {"method": "r²SCAN", "program": "dft", "energy_above_hull_meV_per_atom": 7, "magnetic_order": "none"}, "notes_on_the_results": {"notes": ["By Löwdin's projections, N's p orbital along the axis of Vzz holds 1.37 electrons, and the two across it 1.51 each on average. These counts move charge from anions to cations, so they compare only between sites with like neighbours, and to about 0.03 electron. So small an imbalance says little about the gradient."]}, "run_times": {"this_property": ["r²SCAN single point with electric field gradients (8 atoms, 600 k-points): 4 s on 4 vCPUs (AMD EPYC).", "r²SCAN single point (8 atoms, 600 k-points): 5 s on 4 vCPUs (AMD EPYC).", "Together these used 36 vCPU-seconds."]}}